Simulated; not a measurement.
{"formula": "Eu3Co2In15", "space_group": "P4/mbm", "property": "orbital make-up of the electronic states", "method": {"name": "r²SCAN, with Löwdin's projections of the states", "program": "our DFT code", "known_error": "In our tests on 61 crystals, our DFT code and VASP agreed within 0.05 eV on a centre and 1 point on a share nine times in ten, but another choice of orbitals often changes a share by 10 to 60% of itself, and typically moves a centre by 0.1 eV, or by 0.3 for an early metal's d and 0.7 for a metal's p."}, "notes": ["Our DFT code projects the states on free atoms' orbitals, made orthogonal by Löwdin's method, and our own script averages over energy, so counts and shares are approximate.", "A shell's centre is the mean energy of the middle 80% of its filled states, over all its element's atoms, and its marks are the means around their 10% and 90% points. Its count includes its share of the bonds, so a formally empty shell has one too.", "Energies are from the Fermi level, and states are counted down to −12 eV, or −17 for Eu 5d, In 5s and In 5p. A shell may have gaps between its marks, so its centre is a mean and needn't be a level. Weight in a distant band can pull a mark far out, and the centre too.", "Densities of states are of both spins, and are converged to about 5%, except beside narrow peaks and in dips. Those at the Fermi level are averaged over about 0.1 eV, so beside a steep edge they take in its tail.", "The rest of the states lies in shells that aren't named, such as most elements' outer s, or in no orbital, as between the atoms. Most metals' empty p shells aren't projected on, so their neighbours' counts and shares take in part of that weight.", "The d shell of Eu is wide enough to take in part of the neighbours' states, so its weight in the filled states and at the Fermi level can be too high.", "These states are calculated without spin–orbit coupling, which would split Eu 4f and In 5p.", "The remaining notes are on the crystal's structure and ground state.", "r²SCAN puts Eu's filled 4f levels too high, which narrows the gap of a compound of divalent Eu or closes it, and its volume can be 5% too small. r²SCAN puts the magnetic metals Cr, Fe and Co too low in energy beside many of their compounds, so one that has been made can seem unstable, most of all where that element is among its competing phases.", "r²SCAN can give a metal moments that are too large, or that the real one lacks, and can choose the wrong order."], "caution": "The crystal's structure or ground state is in some doubt; see the notes after the results.", "values": {"filled_shells": {"Eu 5d": {"electrons_per_atom": 1.8, "centre_eV": -2.67, "lower_mark_eV": -6.8, "upper_mark_eV": -0.5}, "Eu 4f": {"electrons_per_atom": 6.9, "centre_eV": -0.55, "lower_mark_eV": -0.7, "upper_mark_eV": -0.4}, "Co 3d": {"electrons_per_atom": 8.0, "centre_eV": -1.47, "lower_mark_eV": -2.7, "upper_mark_eV": -0.5}, "In 5s": {"electrons_per_atom": 1.1, "centre_eV": -5.45, "lower_mark_eV": -8.8, "upper_mark_eV": -1.9}, "In 5p": {"electrons_per_atom": 1.9, "centre_eV": -3.27, "lower_mark_eV": -7.6, "upper_mark_eV": -0.7}}, "states_at_the_fermi_level_per_eV_per_atom": 0.43, "mean_states_per_eV_per_atom_in_ranges_from_the_fermi_level": {"−1.5 to 0 eV": 1.32, "−0.3 to 0 eV": 0.57, "0 to 0.3 eV": 0.38, "0 to 1.5 eV": 0.44}, "shares_at_the_fermi_level_percent": {"In 5p": 38, "Co 3d": 23, "Eu 4f": 13, "In 5s": 12, "Eu 5d": 12, "the rest": 3}, "states_at_the_fermi_level_per_eV_per_atom_of_its_element": {"Eu 5d": 0.34, "Eu 4f": 0.37, "Co 3d": 0.98, "In 5s": 0.069, "In 5p": 0.22}}, "structure": {"cell": {"a": 14.743, "c": 4.378}, "sites": [["Eu", "2a", 0, 0, 0], ["Eu", "4g", 0.1757, 0.6757, 0], ["Co", "4g", 0.379, 0.879, 0], ["In", "2d", 0, 0.5, 0], ["In", "4h", 0.2963, 0.7963, 0.5], ["In", "8i", 0.07, 0.2108, 0], ["In", "8j", 0.0023, 0.3484, 0.5], ["In", "8j", 0.0817, 0.845, 0.5]], "relaxed_in": "r²SCAN", "starting_structure": "a measured one from the Crystallography Open Database"}, "ground_state": {"method": "r²SCAN", "program": "our DFT code", "energy_above_hull_meV_per_atom": 3, "magnetic_order": "antiferromagnetic", "kind_of_order_is_decided_in_this_method": false}, "notes_on_the_results": {"notes": ["Within 1.5 eV of the Fermi level the density of states, per eV and atom and averaged over about 0.1 eV, is highest (4.22) at −0.55 eV. It stays above half of that from −0.68 to −0.43 eV. Within 1.5 eV of the Fermi level it is lowest (0.36) at +0.25 eV.", "The remaining notes are on the crystal's structure and ground state.", "The magnetic order is undecided, since the lowest states are too close to rank with confidence."]}, "run_times": {"this_property": ["Our DFT code, r²SCAN single point with density of states (80 atoms, 36 k-points, 200-point k-mesh for the density of states, spin-polarised): 26 min on 16 vCPUs (Intel Xeon).", "Our DFT code, r²SCAN single point with density of states (80 atoms, 96 k-points, 200-point k-mesh for the density of states, spin-polarised): 31 min on 32 vCPUs (Intel Xeon).", "Together these used 23 vCPU-hours."]}}